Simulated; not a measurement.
{"formula": "AgCu2PS4", "space_group": "I-42m", "property": "doping limits", "method": {"name": "r²SCAN supercells of the charged native defects, at one k-point, corrected for their size, and set against HSE06's band edges", "program": "VASP 6.6.1, with our DFT code for the band edges and the permittivity, and pydefect 0.10.1 for the correction", "known_error": "Where two crystals' limits differed by 0.75 eV or more, the one with the lower value had reached the higher measured carrier density in 26 of 26 p-type pairs, mostly against three oxides, and 36 of 47 n-type ones, and in wide gaps the limits can be too hopeful by 0.7 eV or more."}, "notes": ["The limits are from vacancies of Ag, Cu, P and S; the vacancy of a whole PS₄ ion; interstitial Ag, Cu, P and S; the antisites S on Ag, S on Cu, S on P, Ag on S, Cu on S, P on Ag, P on Cu, Cu on P and P on S. Net charges are in brackets, with any spin. With its electrons paired, each is taken at its usual charges, or, if it has none, at growing charges of both signs, up to one that is too great for it, and beyond 4 only as far as its ions' full charges lead. Unpaired electrons are tried where one of those states has a level for them. A listed state needn't be the defect's stable one anywhere in the gap, and at a high charge may include carriers that the host traps beside it. No molecular ion was calculated as an interstitial. The supercell has 48 atoms, and its images lie 10.0 Å apart. There, at one mean-value k-point, away from Γ, VASP relaxed 67 defect structures with PBEsol, and then, with r²SCAN, each defect's best at each charge that it held. A relaxation stops, often at its first step in the second functional, once it is predicted to gain under 4 meV more in the first or 8 meV in the second, and that gain is counted. One that runs out of steps may have up to 50 meV left. The size correction (after Kumagai and Oba) uses a static permittivity of 9.8 to 10.0 by axis.", "A limit is the Fermi level at which the first of these native defects costs nothing, and says nothing of whether a dopant dissolves or is shallow.", "Aligned by the mean electrostatic potential, HSE06's valence-band top lies 0.70 eV below r²SCAN's, and its conduction-band bottom 0.19 eV above r²SCAN's, whose gap is 1.64 eV with the supercell's settings. HSE06 can make a gap this wide too narrow, and both limits too hopeful. In our tests the limits were up to 0.7 eV too hopeful in main-group oxides and nitrides, and the gaps fell shortest in salts, while those of titanates and a tantalate were about right. The chemical potentials are bounded by the crystal's competing phases, calculated in our DFT code with r²SCAN at 0 K. Any lower form of its own formula is ignored.", "The remaining notes are on the crystal's structure and ground state.", "r²SCAN puts Cu's and Ag's filled d levels too high, so such a compound's gap is typically 0.6 to 1.1 eV too narrow, and can close."], "caution": "Some of these results are doubtful; see the notes after them.", "structure": {"cell": {"a": 5.503, "c": 9.73}, "sites": [["Ag", "2a", 0, 0, 0], ["Cu", "4d", 0, 0.5, 0.25], ["P", "2b", 0, 0, 0.5], ["S", "8i", 0.2139, 0.2139, 0.3722]], "relaxed_in": "r²SCAN", "starting_structure": "a calculated one from the Alexandria database"}, "values": {"host_band_gap_eV": 2.53, "p_type_limit_above_valence_band_eV": -0.81, "n_type_limit_below_conduction_band_eV": 1.48, "growth_for_these_limits": "the best for each doping", "are_only_lower_bounds": true}, "ground_state": {"method": "r²SCAN", "program": "our DFT code", "energy_above_hull_meV_per_atom": 0, "magnetic_order": "none"}, "notes_on_the_results": {"notes": ["p-type limit: −0.81 eV, counted from the valence-band top into the gap, and so inside the band. Only with the Fermi level there would S on Ag (+), interstitial Cu (+) and interstitial P (3+) cost nothing. This is in the growth that favours p-type doping most, with chemical potentials, counted from the elements at 0 K, of −0.36 eV for Ag, −0.64 eV for Cu, −0.90 eV for P and −0.03 eV for S, in equilibrium with solid Ag₃PS₄ from the Materials Project and solid Cu₃PS₄ from the Materials Project.", "In that growth, with the Fermi level at the valence-band top, the formation energies, in the order in which the donors would pin it, are 0.81 eV for S on Ag (+), 0.81 eV for interstitial Cu (+), 2.44 eV for interstitial P (3+), 3.16 eV for the PS₄ vacancy (3+), 1.07 eV for interstitial Ag (+), 2.28 eV for P on Cu (2+), 2.30 eV for interstitial P (2+, spin 1/2), 1.17 eV for Ag on S (+), 1.32 eV for S on P (+), 2.91 eV for P on Ag (2+), 1.47 eV for S on Cu (+), 1.97 eV for Cu on S (+), 2.61 eV for P on Ag (+, spin 1/2) and 3.33 eV for P on Cu (+, spin 1/2). Where a defect costs more at a greater charge, by these energies it never takes that charge with the Fermi level in the gap. S on Ag (+) has 3 S at 1.97 to 2.70 Å, where Ag had 4 S at 2.55 Å (of which 1 S is now 3.13 Å away), and lies 0.7 Å off the site.", "n-type limit: 1.48 eV, counted from the conduction-band bottom into the gap. With the Fermi level there, the Ag vacancy (−) costs nothing. This is in the growth that favours n-type doping most, with chemical potentials, counted from the elements at 0 K, of 0.00 eV for Ag, −0.28 eV for Cu, −0.63 eV for P and −0.37 eV for S, in equilibrium with elemental Ag, solid Ag₃PS₄ from the Materials Project, solid Cu₃PS₄ from the Materials Project and solid Ag₂S from the Materials Project.", "In that growth, with the Fermi level at the conduction-band bottom, the formation energies, in the order in which the acceptors would pin it, are −1.48 eV for the Ag vacancy (−), −1.45 eV for the Cu vacancy (−), −1.32 eV for Cu on P (3−, spin 1/2), −0.90 eV for Cu on P (4−), 0.04 eV for P on S (−), 0.08 eV for the S vacancy (2−), 0.34 eV for the P vacancy (4−, spin 1/2), 0.91 eV for the P vacancy (5−), 0.85 eV for Cu on S (3−), 1.31 eV for Cu on S (4−, spin 1/2), 1.69 eV for Ag on S (3−), 1.24 eV for Cu on S (2−, spin 1/2), 2.07 eV for interstitial S (3−, spin 1/2), 1.42 eV for Ag on S (2−, spin 1/2), 1.47 eV for interstitial S (2−), 0.84 eV for the S vacancy (−, spin 1/2), 1.39 eV for Cu on S (−), 1.51 eV for Ag on S (−) and 2.09 eV for interstitial S (−, spin 1/2). Where a defect costs more at a greater charge, by these energies it never takes that charge with the Fermi level in the gap. Around the Ag vacancy (−), its 4 nearest S (at first 2.55 Å away) move about 0.15 Å inwards.", "The S vacancy (2+), the S vacancy (+), interstitial P (5+), interstitial P (4+), S on Ag (3+), S on Ag (2+), S on Cu (3+), S on Cu (2+), Ag on S (3+), Ag on S (2+), Cu on S (3+), Cu on S (2+), P on Ag (4+), P on Ag (3+), P on Cu (4+) and P on Cu (3+) are left out, since each doesn't hold that charge here, and takes electrons from the valence band or from distant atoms. Whether a defect holds a charge was tested only in PBEsol or r²SCAN, so a state that is left out might be held with the Fermi level between r²SCAN's band edge and HSE06's. The p-type limit lies beyond r²SCAN's own band edge, so such a state could pin the Fermi level sooner. Ag on Cu and Cu on Ag weren't calculated, being neutral at the ions' usual charges. But such an added ion may take another charge, so a limit may be too hopeful. A hole or an electron in a wide orbital that is made of a band's own states is taken to move with that band's edge from r²SCAN to HSE06. The formation energies above include that change, which is 1.40 eV for P on Ag (2+), 0.70 eV for P on Ag (+, spin 1/2) and 0.70 eV for P on Cu (+, spin 1/2). Far inside a band, a charge state that wasn't calculated can form first. So may one that the defect doesn't hold at the band's edge. Such a limit can therefore be too hopeful, by up to about 1 eV.", "A separate study of Cu on Ag found a state at a charge of +1 that isn't counted here. In the same growth it would put the p-type limit at −0.43 eV, so the one that is given may be too hopeful.", "Another form of this crystal is 2 meV per atom lower, so this one may be unstable to a distortion that this supercell can't hold."]}, "run_times": {"this_property": ["Our DFT code, r²SCAN single point (8 atoms, 75 k-points): 4 s on 4 vCPUs (AMD EPYC).", "Our DFT code, HSE06 single point with band energies (8 atoms, 75 k-points, bands at 3 k-points): 39 s on 16 vCPUs (AMD EPYC).", "Our DFT code, r²SCAN single point with band energies (8 atoms, 147 k-points, bands at 4 k-points): 10 s on 4 vCPUs (AMD EPYC).", "Our DFT code, r²SCAN DFPT Γ-point phonons, permittivity and Born charges with their ground state (8 atoms, 5×5×5 k-mesh, further k-points of its own for the field's response): 34 s on 16 vCPUs (AMD EPYC).", "pydefect, finite-size charge corrections, 101 runs: 1 to 5 s each on 4 vCPUs, summing to 3.9 min.", "Its runs, timed or not, include those on the perfect crystal, and any on an element, but not those behind its hull of competing phases."]}}